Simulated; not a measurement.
{"formula": "SiP", "space_group": "R3m", "property": "band gap under pressure", "method": {"name": "r²SCAN+rVV10, from cells of slightly less and more volume with the shape and atoms relaxed, at 0 K", "program": "dft", "known_error": "In our tests of r²SCAN on nine mostly stiff crystals without moments, the gap's dE/d ln V was on average 1.0 eV from the measured one and its dE/dP 7 meV per GPa, though a soft crystal's error per GPa can be many times that."}, "notes": ["Its molecules, chains or layers are only weakly bound to one another, so the modulus, and any slope per GPa, is rough."], "caution": "Some of these results are doubtful; see the notes after them.", "structure": {"cell": {"a": 3.514, "c": 23.07}, "sites": [["Si", "3a", 0, 0, 0], ["Si", "3a", 0, 0, 0.1024], ["P", "3a", 0, 0, 0.29], ["P", "3a", 0, 0, 0.4791]], "relaxed_in": "r²SCAN+rVV10", "starting_structure": "a calculated one from the Alexandria database"}, "values": {"gap_slope_with_pressure_meV_per_GPa": null, "gap_slope_with_log_volume_eV": null, "least_direct_gap_slope_with_log_volume_eV": 2.08, "hydrostatic_bulk_modulus_GPa": 27.2}, "ground_state": {"method": "r²SCAN+rVV10", "program": "dft", "energy_above_hull_meV_per_atom": 0, "band_gap_eV": 0.49, "magnetic_order": "none"}, "notes_on_the_results": {"notes": ["With 2% less and more volume (steps of 0.02 in ln V), and the shape and atoms relaxed, the pressure changes by +0.61 and −0.47 GPa, which is a bulk modulus of 27.2 GPa. Each 1% of volume changes a by 0.08% and c by 0.83%.", "The r²SCAN+rVV10 gap changes by −154 meV when squeezed and by +139 meV when stretched. Those make no single slope. The squeezed side alone gives a dE/d ln V of 7.70 eV and the stretched side 6.96, and neither counts as a result.", "The least direct gap changes by −42 meV when squeezed and by +41 meV when stretched, so its dE/d ln V is 2.08 eV and its dE/dP is −76.4 meV per GPa.", "The remaining notes are on the crystal's structure and ground state.", "In r²SCAN+rVV10, a gap as narrow as this crystal's is often half the real one, or less."]}, "run_times": {"this_property": ["r²SCAN+rVV10 relaxation in a fixed cell, 5 runs (4 atoms, 578 k-points): from 10 s (1 step) to 26 s (4 steps) on 4 vCPUs (Intel Xeon), summing to 86 s.", "r²SCAN+rVV10 single point with band energies, 3 runs (4 atoms, 338 k-points, bands at 37 k-points): 7 to 10 s each on 4 vCPUs (Intel Xeon), summing to 25 s.", "Together these used 7.4 vCPU-minutes."]}}